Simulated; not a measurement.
{"material": "HfO2 with Si on 6.25% of the cation sites and uncompensated vacancies on 1.56% of the O sites, stress-free", "wanted": "its permittivity, stiffness and piezoelectric constants", "series": ["HfO2 with 2 Si on cation sites and n uncompensated anion vacancies, in a cell of 32 formula units, stress-free: the number n changes", "Fluorite oxides with 2 Si on cation sites and 1 uncompensated anion vacancy, in a cell of 32 formula units, stress-free: the host changes", "HfO2 with n Si on cation sites and 1 uncompensated anion vacancy, in a cell of 32 formula units, stress-free: the number n changes", "HfO2 with 2 X on cation sites and 1 uncompensated anion vacancy, in a cell of 32 formula units, stress-free: the element X changes"], "method": "Plane-wave PAW DFT in our DFT code, at 0 K, in a neutral periodic cell of 32 formula units, Hf30Si2O63, with a smooth cutoff centred at 570 eV (510 in HSE06). Structures were searched with the learned potential PET-MAD, and relaxed on the forces of r²SCAN+rVV10. The cations are in one fixed quasi-random arrangement. Vacancies and guest anions are on the lowest sites that a search of each stress-free phase found. The search for the tetragonal phase leans against forms in which Hf and Zr lose their eighth bond, so such a form can lie lower. The cell's edges are relaxed and its angles held, but for the monoclinic one. Values in r²SCAN, PBEsol, LDA and HSE06 are each relaxed again in that functional, on its own lattice. Gaps are between the last filled and the first empty level on four k-points that include Γ, after a search for lower electronic states. Optical permittivities and Born charges are by perturbation theory, on k-points that our DFT code refines. The ions' harmonic response, the stiffness and the Berry phases are by finite differences on the k-point (¼, ¼, ¼), and in HSE06 on those four points.", "definitions": "Permittivities are relative and at fixed strain, stiffnesses are at fixed field, and piezoelectric constants are the proper ones. All are those of one domain, with no part from moving walls, hopping defects or a change of phase. Axes 1, 2 and 3 are x, y and z, which lie along or near each cell's a, b and c. In the polar phase a is the long axis, and c points along the polarisation as counted from the fluorite structure. The tetragonal phase has a cell like the fluorite's, and its fourfold axis is that of its largest shift, which is usually a. d33f is along c, with the plane across it clamped. A mean is a third of the trace. The effective polar frequency is that at which one vibration with all the Born charges' strength would give the ions' part of the permittivity. The shifts are means along axis 3, for a field or a strain along it, and linearity is tested only there. Coordinations are Hoppe's effective ones.", "known_errors": ["Mean errors of r²SCAN+rVV10 against measurements at room temperature, with marks that were set beforehand: monoclinic and polar fluorites' static permittivity, 17% on 4 values (mark 25%); bulk yttria-stabilised zirconia's static permittivity, 21% on 4 values (mark 20%) and 44% on 1 change with doping, which misses; doped tetragonal and cubic films' static permittivity, 41% on 6 values (mark 25%), which misses; yttria-stabilised zirconia's optical permittivity, 9% on 1 value (mark 10%).", "For HfO2 and its alloys alone, the sizes were off by these amounts: static permittivity −31 to +145% (8 values).", "For ZrO2 and its alloys alone, the sizes were off by these amounts: static permittivity −11 to +27% (6 values); optical permittivity +9% (1 value).", "Laboratories differ by up to about half on these permittivities. Stiffnesses, piezoelectric constants, strained films and uncompensated vacancies weren't checked against measurements.", "Against denser k-meshes, in one or two doped cells, the semilocal permittivities, stiffnesses and e33 moved by 0.2% at most, and the shears' e by under 2%, but the one k-point splits tetragonal HfO2's two equal principal values by up to 6%.", "In 16 polar cells VASP, along our DFT code's patterns of shifts, differed on average by 2.9% in the ions' part of ε33, 3.7% in e33 and 0.6% in C33.", "In 3 doped hafnias, the standard deviation between two or three quasi-random arrangements was 0 to 2% in the monoclinic phase's mean static permittivity, 1 to 5% in the polar one's, 18 to 39% in the tetragonal one's and 7 to 43% in e33.", "In 5 doped zirconias, the standard deviation between two or three quasi-random arrangements was 0 to 1% in the monoclinic phase's mean static permittivity, 1 to 10% in the polar one's, 2 to 7% in the tetragonal one's and 3 to 32% in e33."], "doubts": ["Some of these results are doubtful; see the notes after them."], "phases": {"polar orthorhombic (Pca2₁)": {"mean_static_permittivity": {"r²SCAN+rVV10": 22.5, "r²SCAN": 23.2, "PBEsol": 24.0, "LDA": 22.7, "HSE06": 22.5}, "static_permittivity_11_22_33": {"r²SCAN+rVV10": [18.6, 24.9, 24.0], "r²SCAN": [19.0, 25.6, 24.9], "PBEsol": [19.9, 26.8, 25.2], "LDA": [19.0, 25.1, 24.0], "HSE06": [18.4, 24.5, 24.5]}, "mean_optical_permittivity": {"r²SCAN+rVV10": 4.82, "r²SCAN": 4.78, "PBEsol": 5.29, "LDA": 5.36, "HSE06": 4.48}, "e33_C_per_m2": {"r²SCAN+rVV10": -1.73, "r²SCAN": -1.75, "PBEsol": -1.65, "LDA": -1.71, "HSE06": -1.85}, "e31_C_per_m2": {"r²SCAN+rVV10": -1.87, "r²SCAN": -2.21, "PBEsol": -1.79, "LDA": -1.45, "HSE06": -2.36}, "e32_C_per_m2": {"r²SCAN+rVV10": -1.27, "r²SCAN": -1.28, "PBEsol": -1.22, "LDA": -1.25, "HSE06": -1.29}, "e15_C_per_m2": {"r²SCAN+rVV10": -0.42, "r²SCAN": -0.52, "PBEsol": -0.4, "LDA": -0.27, "HSE06": -0.57}, "e24_C_per_m2": {"r²SCAN+rVV10": 0.84, "r²SCAN": 0.76, "PBEsol": 0.89, "LDA": 0.9, "HSE06": 0.63}, "d33_pm_per_V": {"r²SCAN+rVV10": -3.1, "r²SCAN": -3.2, "PBEsol": -3.0, "LDA": -3.2, "HSE06": -3.6}, "d31_pm_per_V": {"r²SCAN+rVV10": -4.5, "r²SCAN": -6.5, "PBEsol": -4.4, "LDA": -2.5, "HSE06": -7.8}, "d32_pm_per_V": {"r²SCAN+rVV10": -0.6, "r²SCAN": -0.1, "PBEsol": -0.6, "LDA": -0.9, "HSE06": 0.2}, "d15_pm_per_V": {"r²SCAN+rVV10": -6.5, "r²SCAN": -10.0, "PBEsol": -6.6, "LDA": -3.7, "HSE06": -12.8}, "d24_pm_per_V": {"r²SCAN+rVV10": 9.4, "r²SCAN": 8.4, "PBEsol": 10.7, "LDA": 10.0, "HSE06": 6.6}, "d33f_pm_per_V": {"r²SCAN+rVV10": -4.47, "r²SCAN": -4.63, "PBEsol": -4.45, "LDA": -4.39, "HSE06": -4.99}, "C11_C22_C33_GPa": {"r²SCAN+rVV10": [337, 392, 385], "r²SCAN": [306, 390, 380], "PBEsol": [326, 376, 369], "LDA": [370, 400, 388], "HSE06": [288, 393, 378]}, "C23_C13_C12_GPa": {"r²SCAN+rVV10": [137, 100, 135], "r²SCAN": [135, 84, 125], "PBEsol": [135, 102, 133], "LDA": [147, 124, 153], "HSE06": [133, 73, 120]}, "C44_C55_C66_GPa": {"r²SCAN+rVV10": [90, 65, 110], "r²SCAN": [89, 53, 106], "PBEsol": [85, 62, 103], "LDA": [91, 73, 117], "HSE06": [91, 47, 105]}, "Hill_bulk_and_shear_moduli_GPa": {"r²SCAN+rVV10": [204, 99], "r²SCAN": [193, 93], "PBEsol": [199, 93], "LDA": [222, 103], "HSE06": [185, 91]}, "gap_eV": {"r²SCAN+rVV10": 1.77, "r²SCAN": 1.8, "PBEsol": 1.36, "LDA": 1.25, "HSE06": 2.49}, "lattice_constants_A": {"r²SCAN+rVV10": [5.25, 4.984, 5.0], "r²SCAN": [5.272, 4.996, 5.016], "PBEsol": [5.244, 4.984, 4.998], "LDA": [5.191, 4.945, 4.954], "HSE06": [5.274, 4.997, 5.02]}, "what_explains_them_in_r²SCAN+rVV10": {"volume_per_cation_site_A3": 32.71, "density_g_per_cm3": 10.183, "by_element": {"Si": {"coordination": 5.3, "bond_A": 1.798, "bader_charge_e": 3.3, "mean_born_charge_e": 4.37, "shift_against_O_pm_per_MV_per_cm": 0.43, "shift_against_O_pm_per_percent_of_strain": 0.28}, "Hf": {"coordination": 6.4, "bond_A": 2.119, "bader_charge_e": 2.69, "mean_born_charge_e": 5.12, "shift_against_O_pm_per_MV_per_cm": 0.81, "shift_against_O_pm_per_percent_of_strain": -1.23}, "O": {"coordination": 3.1, "bond_A": 2.082, "bader_charge_e": -1.38, "mean_born_charge_e": -2.58}}, "largest_shear_stress_that_the_held_shape_leaves_GPa": 1.5, "anions'_mean_polar_shift_A": 0.241, "vacancies'_and_guest_anions'_sites": [{"what": "anion vacancy", "bonded_sites": ["Hf", "Hf", "Hf", "Si"], "nearest_dopant_A": 2.2}], "effective_polar_frequency_per_cm": 301, "ions'_part_of_the_permittivity_33": {"linear": 19.2, "between fields of ±1 MV/cm": 19.2}, "with_the_ions_clamped": {"e33_C_per_m2": 0.53, "C33_GPa": 460}, "ions'_part_of_e33_C_per_m2": {"linear": -2.26, "between strains of ±0.5%": -2.26}}}, "tetragonal (P4₂/nmc)": {"mean_static_permittivity": {"r²SCAN+rVV10": 40.3, "r²SCAN": 57.3, "PBEsol": 43.1, "LDA": 40.9, "HSE06": 46.3}, "static_permittivity's_principal_values": {"r²SCAN+rVV10": [19.2, 40.8, 60.9], "r²SCAN": [19.3, 40.4, 112.2], "PBEsol": [20.5, 43.3, 65.6], "LDA": [20.1, 44.2, 58.4], "HSE06": [19.3, 36.4, 83.0]}, "mean_optical_permittivity": {"r²SCAN+rVV10": 4.8, "r²SCAN": 4.78, "PBEsol": 5.23, "LDA": 5.26, "HSE06": 4.49}, "Hill_bulk_and_shear_moduli_GPa": {"r²SCAN+rVV10": [212, 38]}, "gap_eV": {"r²SCAN+rVV10": 1.85, "r²SCAN": 1.86, "PBEsol": 1.51, "LDA": 1.42, "HSE06": 2.54}, "lattice_constants_A": {"r²SCAN+rVV10": [5.177, 5.038, 5.023], "r²SCAN": [5.201, 5.052, 5.032], "PBEsol": [5.171, 5.038, 5.022], "LDA": [5.113, 4.994, 4.984], "HSE06": [5.193, 5.054, 5.033]}, "share_of_Hf_and_Zr_with_eight_bonds_of_those_that_vacancies_allow": {"r²SCAN+rVV10": 0.61, "r²SCAN": 0.5, "PBEsol": 0.53, "LDA": 0.61, "HSE06": 0.5}, "what_explains_them_in_r²SCAN+rVV10": {"volume_per_cation_site_A3": 32.75, "density_g_per_cm3": 10.17, "by_element": {"Si": {"coordination": 4.0, "bond_A": 1.67, "bader_charge_e": 3.31, "mean_born_charge_e": 3.87, "shift_against_O_pm_per_MV_per_cm": 0.69}, "Hf": {"coordination": 6.4, "bond_A": 2.125, "bader_charge_e": 2.7, "mean_born_charge_e": 5.16, "shift_against_O_pm_per_MV_per_cm": 1.57}, "O": {"coordination": 3.0, "bond_A": 2.065, "bader_charge_e": -1.39, "mean_born_charge_e": -2.58}}, "largest_shear_stress_that_the_held_shape_leaves_GPa": 1.6, "anions'_mean_tetragonal_shift_along_a_b_c_A": [0.31, 0.0, 0.09], "vacancies'_and_guest_anions'_sites": [{"what": "anion vacancy", "bonded_sites": ["Hf", "Hf", "Hf", "Hf"], "nearest_dopant_A": 4.1}], "effective_polar_frequency_per_cm": 211, "ions'_part_of_the_permittivity_33": {"linear": 36.2, "between fields of ±1 MV/cm": 36.6}}}, "monoclinic (P2₁/c)": {"mean_static_permittivity": {"r²SCAN+rVV10": 17.4, "r²SCAN": 17.7, "PBEsol": 18.6, "LDA": 17.7, "HSE06": 17.2}, "static_permittivity's_principal_values": {"r²SCAN+rVV10": [14.8, 17.7, 19.8], "r²SCAN": [15.0, 18.0, 20.2], "PBEsol": [15.9, 18.9, 20.9], "LDA": [15.1, 18.0, 20.0], "HSE06": [14.7, 17.4, 19.5]}, "mean_optical_permittivity": {"r²SCAN+rVV10": 4.58, "r²SCAN": 4.55, "PBEsol": 4.97, "LDA": 5.0, "HSE06": 4.28}, "Hill_bulk_and_shear_moduli_GPa": {"r²SCAN+rVV10": [206, 94]}, "gap_eV": {"r²SCAN+rVV10": 3.22, "r²SCAN": 3.21, "PBEsol": 2.77, "LDA": 2.66, "HSE06": 4.01}, "lattice_constants_A": {"r²SCAN+rVV10": [5.316, 5.096, 5.091], "r²SCAN": [5.335, 5.113, 5.102], "PBEsol": [5.307, 5.094, 5.1], "LDA": [5.254, 5.049, 5.06], "HSE06": [5.334, 5.122, 5.101]}, "what_explains_them_in_r²SCAN+rVV10": {"angles_deg": [90.0, 90.0, 99.5], "volume_per_cation_site_A3": 34.01, "density_g_per_cm3": 9.795, "by_element": {"Si": {"coordination": 3.9, "bond_A": 1.758, "bader_charge_e": 2.63, "mean_born_charge_e": 3.56, "shift_against_O_pm_per_MV_per_cm": 0.41}, "Hf": {"coordination": 6.5, "bond_A": 2.114, "bader_charge_e": 2.72, "mean_born_charge_e": 5.12, "shift_against_O_pm_per_MV_per_cm": 0.52}, "O": {"coordination": 3.1, "bond_A": 2.081, "bader_charge_e": -1.38, "mean_born_charge_e": -2.55}}, "largest_shear_stress_that_the_held_shape_leaves_GPa": 0.7, "vacancies'_and_guest_anions'_sites": [{"what": "anion vacancy", "bonded_sites": ["Hf", "Hf", "Si"], "nearest_dopant_A": 2.1}], "effective_polar_frequency_per_cm": 345, "ions'_part_of_the_permittivity_33": {"linear": 13.1, "between fields of ±1 MV/cm": 13.1}}}}, "changes": {"from": "HfO2 with Si on 6.25% of the cation sites, stress-free", "the polar phase's mean static permittivity": {"r²SCAN+rVV10": -1.0, "r²SCAN": -1.3, "PBEsol": -1.0, "LDA": -1.1, "HSE06": -1.6, "methods_agree_on_the_sign": "yes"}, "the polar phase's e33, in C/m²": {"r²SCAN+rVV10": 0.2, "r²SCAN": 0.33, "PBEsol": 0.19, "LDA": 0.07, "HSE06": 0.55, "methods_agree_on_the_sign": "yes"}, "the polar phase's d33 with its plane clamped, in pm/V": {"r²SCAN+rVV10": 0.48, "r²SCAN": 0.94, "PBEsol": 0.47, "LDA": 0.07, "HSE06": 1.92, "methods_agree_on_the_sign": "yes"}, "the tetragonal phase's mean static permittivity": {"methods_agree_on_the_sign": "yes", "note": "In at least one method the other case's tetragonal cell is far from its pure phase and is stable only as it's held."}, "the monoclinic phase's mean static permittivity": {"r²SCAN+rVV10": 0.4, "r²SCAN": 0.4, "PBEsol": 0.6, "LDA": 0.4, "HSE06": 0.5, "methods_agree_on_the_sign": "yes"}}, "r²SCAN+rVV10_structure_of_the_polar_phase": {"cell_A": [[10.499, 0.0, 0.0], [0.0, 9.969, 0.0], [0.0, 0.0, 10.0]], "fractional_positions": {"Si": "0.9712 0.0143 0.9960; 0.7849 0.5032 0.7319", "Hf": "0.9823 0.9893 0.4998; 0.0135 0.7691 0.7668; 0.0250 0.7627 0.2427; 0.9754 0.4935 0.9938; 0.9920 0.4996 0.4998; 0.0136 0.2493 0.7409; 0.0162 0.2555 0.2496; 0.7638 0.9880 0.7563; 0.7734 0.9962 0.2394; 0.7255 0.7347 0.9807; 0.7368 0.7606 0.4987; 0.7703 0.4898 0.2567; 0.7273 0.2641 0.9971; 0.7408 0.2654 0.5119; 0.4887 0.9883 0.9994; 0.4880 0.9917 0.4992; 0.5086 0.7479 0.7436; 0.5221 0.7551 0.2504; 0.4725 0.4843 0.0061; 0.4849 0.4946 0.5016; 0.5129 0.2579 0.7499; 0.5220 0.2563 0.2583; 0.2673 0.9935 0.7561; 0.2673 0.9834 0.2497; 0.2347 0.7626 0.0136; 0.2323 0.7608 0.5056; 0.2571 0.4959 0.7527; 0.2636 0.4871 0.2528; 0.2277 0.2492 0.0008; 0.2381 0.2562 0.4982", "O": "0.8578 0.8558 0.8838; 0.8835 0.8564 0.6276; 0.8663 0.8570 0.3694; 0.9399 0.9033 0.1239; 0.9202 0.5947 0.8117; 0.8138 0.5903 0.5803; 0.9350 0.5931 0.3256; 0.8214 0.6002 0.0843; 0.8259 0.3899 0.8675; 0.8901 0.3737 0.6342; 0.8711 0.3550 0.3793; 0.8836 0.3533 0.1190; 0.9350 0.0906 0.8414; 0.8304 0.1032 0.5927; 0.9320 0.0952 0.3304; 0.8236 0.0908 0.0577; 0.6076 0.8767 0.8684; 0.6373 0.8983 0.6223; 0.6186 0.8958 0.3706; 0.6545 0.8784 0.1183; 0.6843 0.6255 0.8069; 0.5654 0.6661 0.5632; 0.6841 0.6554 0.3248; 0.5630 0.6524 0.0674; 0.5831 0.3659 0.8973; 0.6564 0.4038 0.6531; 0.6212 0.3943 0.3897; 0.6338 0.3949 0.1356; 0.6789 0.1509 0.8256; 0.5722 0.1662 0.5686; 0.6910 0.1598 0.3265; 0.5739 0.1471 0.0857; 0.3585 0.8550 0.8767; 0.3843 0.8580 0.6274; 0.3690 0.8508 0.3776; 0.3953 0.8552 0.1257; 0.4268 0.5880 0.8251; 0.3196 0.5962 0.5776; 0.4345 0.5861 0.3197; 0.3096 0.5882 0.0779; 0.3434 0.3595 0.8778; 0.3885 0.3608 0.6277; 0.3695 0.3555 0.3787; 0.3813 0.3438 0.1292; 0.4333 0.0912 0.8260; 0.3220 0.0916 0.5756; 0.4348 0.0882 0.3226; 0.3137 0.0795 0.0653; 0.0957 0.9100 0.9125; 0.1313 0.8983 0.6381; 0.1197 0.8991 0.3757; 0.1739 0.6647 0.8278; 0.0670 0.6647 0.5813; 0.1808 0.6510 0.3356; 0.0637 0.6601 0.0682; 0.0944 0.3878 0.8702; 0.1392 0.3924 0.6220; 0.1167 0.3905 0.3742; 0.1308 0.3877 0.1216; 0.1814 0.1615 0.8153; 0.0707 0.1583 0.5668; 0.1858 0.1595 0.3148; 0.0620 0.1361 0.0685"}}, "notes_on_the_results": {"doubts": ["In every method the tetragonal cell has distorted with the cell's own period, and only 50 to 61% of the Hf and Zr that could have eight bonds keep them. That can halve its permittivity."]}, "run_times": ["one phase's search with PET-MAD, and its r²SCAN+rVV10 relaxations in our DFT code, 3 runs (96 atoms): 246 to 544 s each on 4 vCPUs (AMD EPYC).", "one phase's search with PET-MAD, and its r²SCAN+rVV10 relaxations in our DFT code, 3 runs (96 atoms): 341 to 500 s each on 8 vCPUs (AMD EPYC).", "r²SCAN+rVV10 single points in our DFT code with a vacancy on each distinct site, and relaxations with steps from PET-MAD, 3 runs (95 atoms): 2,316 to 3,074 s each on 8 vCPUs (AMD EPYC).", "r²SCAN+rVV10 relaxations and responses to fields and strains, for 3 phases, in our DFT code (95 atoms): 243 s on one H200.", "the phases relaxed again in r²SCAN, in our DFT code, with steps from PET-MAD (95 atoms): 471 s on 8 vCPUs (AMD EPYC).", "r²SCAN relaxations and responses to fields and strains, for 3 phases, in our DFT code (95 atoms): 137 s on one H200.", "the phases relaxed again in PBEsol, in our DFT code, with steps from PET-MAD (95 atoms): 270 s on 8 vCPUs (AMD EPYC).", "PBEsol relaxations and responses to fields and strains, for 3 phases, in our DFT code (95 atoms): 103 s on one H200.", "the phases relaxed again in LDA, in our DFT code, with steps from PET-MAD (95 atoms): 304 s on 8 vCPUs (AMD EPYC).", "LDA relaxations and responses to fields and strains, for 3 phases, in our DFT code (95 atoms): 93 s on one H200.", "HSE06 relaxations and responses to fields and strains, for 3 phases, in our DFT code (95 atoms): 589 s on one H200."]}